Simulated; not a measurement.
{"formula": "LiAlAs2O7", "space_group": "C2", "property": "elastic stiffness", "method": {"name": "r²SCAN, from the stresses under strains of about 1% with the atoms relaxed, at 0 K", "program": "dft", "known_error": "In our tests of r²SCAN on semiconductors and insulators without moments, the bulk modulus was typically 6% from the measured one (167 crystals), and the shear modulus 4%, mostly too high (57)."}, "notes": ["The constants are the independent ones, in Voigt's notation, with x along a and y in the plane of a and b.", "The first three moduli are a polycrystal's, as Hill's means of Reuss's and Voigt's bounds, and they give the sound speeds and the Debye temperature. The hydrostatic bulk modulus is a single crystal's, in the limit of zero pressure. The minimum conductivity is Cahill's estimate of what vibrations alone would carry in the same solid fully disordered, at high temperature, and isn't the crystal's.", "An elastically stable crystal can still have unstable vibrations.", "The remaining notes are on the crystal's structure and ground state.", "The gap in r²SCAN is typically 20 to 30% too narrow, by our tests."], "values": {"bulk_modulus_GPa": 121, "shear_modulus_GPa": 54.9, "young_modulus_GPa": 143, "poisson_ratio": 0.3, "elastically_stable": true, "elastic_constants_GPa": {"C11": 191, "C12": 66.3, "C13": 92.3, "C22": 191, "C23": 76.8, "C33": 251, "C44": 46.8, "C55": 75.3, "C66": 46.7, "C15": -8.9, "C25": 2.6, "C35": 8.4, "C46": 22.9}, "density_g_per_cm3": 4.13, "hydrostatic_bulk_modulus_GPa": 119, "bulk_modulus_bounds_GPa": [119, 123], "shear_modulus_bounds_GPa": [49.6, 60.3], "universal_anisotropy_index": 1.1, "bulk_over_shear_modulus": 2.2, "young_moduli_along_x_y_z_GPa": [147, 158, 193], "linear_compressibilities_along_x_y_z_per_TPa": [3.19, 3.42, 1.76], "longitudinal_sound_speed_km_per_s": 6.85, "transverse_sound_speed_km_per_s": 3.64, "mean_sound_speed_km_per_s": 4.07, "debye_temperature_K": 549, "minimum_lattice_thermal_conductivity_W_per_m_K": 1.6}, "measured": ["Measured on LiAlAs2O7 (monoclinic): density 4.146 g/cm³ (calculated from lattice parameters, X-ray)."], "structure": {"cell": {"a": 6.595, "b": 8.008, "c": 4.642, "beta": 104.28}, "sites": [["Li", "2a", 0, 0, 0], ["Al", "2a", 0, 0.3749, 0], ["As", "4c", 0.2142, 0.7175, 0.406], ["O", "2b", 0, 0.8115, 0.5], ["O", "4c", 0.1056, 0.1972, 0.2706], ["O", "4c", 0.1487, 0.5302, 0.2641], ["O", "4c", 0.2459, 0.3583, 0.8418]], "relaxed_in": "r²SCAN", "starting_structure": "a calculated one from the Materials Project"}, "ground_state": {"method": "r²SCAN", "program": "dft", "energy_above_hull_meV_per_atom": 0, "magnetic_order": "none"}, "run_times": {"this_property": ["r²SCAN relaxation in a fixed cell for the elastic constants, 9 runs (11 atoms, 160 k-points): from 13 s (5 steps) to 26 s (7 steps) on 16 vCPUs (AMD EPYC), summing to 2.9 min."]}}